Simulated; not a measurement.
{"formula": "La4NiZn", "space_group": "P2_1/m", "property": "magnetic ground state among collinear orders", "method": {"name": "r²SCAN", "program": "dft", "known_error": "On metals with no moment on V to Ni or in an f shell in our tests, it told rightly whether a magnet has a net moment or is an antiferromagnet in 4 of 7, gave moments to 7 of 18 that have no magnetic order, and made weak magnets' moments several times too large. Its competing phases and elements may have used any of our builds. Put on one zero, their energies agreed within 0.13 meV per atom in nine of ten, but about one magnetic run in fifty ended in another state."}, "notes": ["The moments are spins alone, and a site's is that within a sphere whose radius is about 0.4 of its atom's shortest bond.", "A label such as La1 counts that element's sites, in the structure's order."], "caution": "Some of these results are doubtful; see the notes after them.", "values": {"magnetic_order": "ferromagnetic", "kind_of_order_is_decided_in_this_method": true, "net_moment_μB_per_formula_unit": 0.35, "magnetisation_T": 0.023, "site_moments_μB": {"La1": 0.08, "Zn": -0.04}, "spin_polarisation_at_fermi_level_percent": -3, "list_of_orders": [{"order": "parallel spins", "energy_meV_per_magnetic_atom": 0}, {"order": "no moments", "energy_meV_per_magnetic_atom": 25}]}, "structure": {"cell": {"a": 6.479, "b": 7.191, "c": 8.157, "beta": 108.78}, "sites": [["La", "2e", 0.0612, 0.25, 0.4165], ["La", "2e", 0.0765, 0.25, 0.8742], ["La", "4f", 0.4826, 0.0023, 0.27], ["Ni", "2e", 0.7124, 0.25, 0.5519], ["Zn", "2e", 0.7126, 0.25, 0.0565]], "relaxed_in": "r²SCAN", "starting_structure": "a calculated one from the Alexandria database"}, "ground_state": {"method": "r²SCAN", "program": "dft", "energy_above_hull_meV_per_atom": 56}, "notes_on_the_results": {"notes": ["By their coarse meshes of k-points, the list's energies can be several meV off.", "The polarisation is averaged over about 0.1 eV, and is negative since it favours the minority spin.", "DFT often gives a metal weak moments that the real one lacks, so this one's may not be real.", "This is the lowest state found from 11 collinear starts. The list's distances and energies, per magnetic atom, are from rougher runs with fewer k-points, on the structure relaxed from parallel spins. With the two compared states relaxed and with the full k-points, the best other state lies 16.2 meV per magnetic atom higher. Most of the moment lies outside the spheres of the atoms that count as magnetic, so these energies aren't couplings between those atoms' spins. The atoms that count as magnetic here are 1/4 of the La."]}}